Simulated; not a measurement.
{"formula": "LaCo2P2", "space_group": "I4/mmm", "property": "magnetic moments under pressure", "method": {"name": "r²SCAN, from cells of slightly less and more volume with the shape and atoms relaxed, at 0 K", "program": "dft", "known_error": "In our tests of r²SCAN on three strongly magnetic metals, the net moment's fall with pressure was within 12% of the measured one in two of them, but three times too small in YFe₂, and in 29 crystals whose d ln m/d ln V was 1 or more, another meta-GGA found no magnetic order in half, and typically differed by a factor of two in the rest."}, "notes": ["The remaining notes are on the crystal's structure and ground state.", "r²SCAN can give a metal moments that are too large, or that the real one lacks, and can choose the wrong order."], "caution": "The crystal's structure or ground state is in some doubt; see the notes after the results.", "structure": {"cell": {"a": 3.806, "c": 11.009}, "sites": [["La", "2a", 0, 0, 0], ["Co", "4d", 0, 0.5, 0.25], ["P", "4e", 0, 0, 0.3503]], "relaxed_in": "r²SCAN", "starting_structure": "a calculated one from the Materials Project"}, "values": {"log_moment_slope_with_log_volume": 0.85, "hydrostatic_bulk_modulus_GPa": 120}, "ground_state": {"method": "r²SCAN", "program": "dft", "energy_above_hull_meV_per_atom": 0, "magnetic_order": "antiferromagnetic", "kind_of_order_is_decided_in_this_method": false}, "notes_on_the_results": {"notes": ["With 2% less and more volume (steps of 0.02 in ln V), and the shape and atoms relaxed, in the same magnetic order, the pressure changes by +2.50 and −2.31 GPa, which is a bulk modulus of 120 GPa. Each 1% of volume changes a by 0.22% and c by 0.56%.", "The integral of the spin density's size, which is 0.33 μB per atom, changes by −1.62% when squeezed and by +1.80% when stretched, so d ln m/d ln V is 0.85.", "The remaining notes are on the crystal's structure and ground state.", "Learned potentials relaxed some other structures of this formula and put them higher, and DFT didn't calculate them, so one may still be lower.", "The magnetic order is undecided, since the lowest states are too close to rank with confidence."]}, "run_times": {"this_property": ["r²SCAN relaxation in a fixed cell, 7 runs (10 atoms, 588 k-points, spin-polarised): from 9 s to 19 s (both of those: 3 steps) on 16 vCPUs (AMD EPYC), summing to 85 s."]}}